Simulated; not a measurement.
{"formula": "TiGeSe3", "space_group": "Pnma", "property": "spin–orbit splittings at the band edges", "method": {"name": "r²SCAN with spin–orbit coupling", "program": "dft", "known_error": "In our tests on 11 semiconductors with no atom heavier than tellurium, r²SCAN's split-off energies were typically 5% under the measured ones (in Carrier and Wei, arXiv:cond-mat/0403409), while its gaps are usually too narrow, and its spin splittings have had only one test against measurement (Sakano et al., arXiv:1205.3005)."}, "notes": ["The bands, and so the gap, were made self-consistent with spin–orbit coupling, with no atom moved.", "The crystal has an inversion, which with time reversal keeps every level twofold, so no band's spins are split.", "Coordinates of k are in the reciprocal axes of the conventional cell."], "caution": "The crystal's structure or ground state is in some doubt; see the notes after the results.", "structure": {"cell": {"a": 9.39, "b": 3.619, "c": 13.958}, "sites": [["Ti", "4c", 0.1517, 0.25, 0.047], ["Ge", "4c", 0.0739, 0.25, 0.6571], ["Se", "4c", 0.0171, 0.25, 0.8898], ["Se", "4c", 0.1764, 0.25, 0.4872], ["Se", "4c", 0.2615, 0.25, 0.2154]], "relaxed_in": "r²SCAN+rVV10", "starting_structure": "a calculated one from the Alexandria database"}, "values": {"r²SCAN_gap_without_the_coupling_eV": 0.22, "r²SCAN_gap_with_the_coupling_eV": 0.19, "valence_top_at": "near k = (0.27, 0, 0.08)", "conduction_bottom_at": "near k = (0.46, 0, 0)", "valence_spin_splitting_meV": 0, "valence_spin_splitting_coefficient_α_eV_Å": 0, "conduction_spin_splitting_meV": 0, "conduction_spin_splitting_coefficient_α_eV_Å": 0}, "ground_state": {"method": "r²SCAN+rVV10", "program": "dft", "energy_above_hull_meV_per_atom": 10, "magnetic_order": "none"}, "notes_on_the_results": {"notes": ["Without the coupling, neither edge is a threefold level that lies clear of the other bands, so no split-off energy is given.", "The remaining notes are on the crystal's structure and ground state.", "In r²SCAN+rVV10, a gap as narrow as this crystal's is often half the real one, or less."]}, "run_times": {"this_property": ["r²SCAN single point, 2 runs (20 atoms): 12 s (20 k-points) and 24 s (84 k-points) on 4 vCPUs (AMD EPYC).", "r²SCAN single point with band energies, 3 runs (20 atoms, 60 k-points): from 9 s (bands at 10 k-points) to 20 s (bands at 75 k-points) on 16 vCPUs (AMD EPYC), summing to 39 s.", "r²SCAN+SOC single point with band energies (20 atoms, 32 k-points, with a search for the band edges over many further k-points): 47 s on 16 vCPUs (AMD EPYC).", "Together these used 25 vCPU-minutes."]}}